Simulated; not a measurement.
{"property": "capture of carriers at a defect's level", "host": "anatase TiO₂", "formula": "TiO2", "space_group": "I4_1/amd", "defect": "a vacancy of Ti", "symbol": "v_Ti", "level": "(-1/-2)", "method": "Every value is calculated by DFT, and not measured, in our plane-wave PAW DFT code. Each is under its method's name: the screened hybrid HSE06; DD-r²SCAN, which is r²SCAN with a share of 1/ε∞ = 0.166 of unscreened exact exchange; the middle-range hybrid HISS; or plain r²SCAN, whose gap is too narrow. The cell has 162 sites, on r²SCAN's lattice, with one mean-value k-point and smooth cutoffs centred on 510 eV (HSE06 and HISS) and 540 eV (DD-r²SCAN and r²SCAN). Each charge's start came from a search of many sites, shapes and spins in r²SCAN and HSE06, on an earlier build. HSE06 relaxed those starts. To find two states that a downhill path joins, one charge's structure is then given the other charge and relaxed. Each method relaxed both states at those spins, and followed each along the line through the minima, with closed shells kept unpolarised. Lower electronic states were searched for at both minima's structures, and not at the other points. The points take a looser SCF tolerance than the default, which moved a test's energy by under 0.2 meV. Where the carrier leaves its orbital on the defect, the difference of the two curves is extended as a straight line. Levels have Kumagai and Oba's correction (Phys. Rev. B 89, 195205), and count from that method's own band edges. The ions beyond the cell are added, as a second vibration that a point charge displaces, to the relaxation energies, Huang–Rhys factors, light, barriers and cross-sections. Cross-sections follow Alkauskas, Yan and Van de Walle (Phys. Rev. B 90, 075202), on each method's anharmonic curves. All take HSE06's electron–phonon coupling with the bands within 26 meV of the edge, uncorrected for the cell's charge, and a point charge's Sommerfeld factor at HSE06's harmonic mean mass. That analysis is by our own code. There is no spin–orbit coupling, dispersion term, vibrational entropy or narrowing of the gap by vibrations.", "lab_check": {"result": "This kind missed most of the marks that were set before it was compared with measurements. Only its levels passed. The figures are HSE06's, mostly for Si, Ge and GaN, and no gate oxide or silicon nitride was checked.", "levels": "Passed in HSE06 and DD-r²SCAN, and missed in the other two. 55 of 57 were found, and missed by 0.13 eV on average (10% of the gap), and by up to 0.67. DD-r²SCAN's missed by 0.13, HISS's by 0.18 and r²SCAN's by 0.28. Differences within a host missed by 0.14 eV, which is 90% of their mean size, though those over 0.2 eV had the right sign in 93% of pairs. The only three in oxides (Ga₂O₃ and ZnO) were all about 0.4 eV too shallow (34 to 71% of their depth). HSE06's gaps of GaN and AlN are 8% too narrow, and the other hybrids' 5 to 16% too wide. Oxides' gaps may be further off.", "relaxation_energies": "Missed. 20 were too large by 0.17 eV on average (53% of the measured mean), as an offset and not a factor, and the other hybrids' were larger still. In GaN about 0.07 eV of that comes from how the measured ones are defined. Changes within a host were good to 28%, and those over 0.1 eV had the right sign in 96% of pairs. Ten phonon energies were 37% too low, largely as they leave out the ions beyond the cell.", "light": "Missed. All 16 energies were too low, by 0.45 eV on average (17%; DD-r²SCAN's missed by 12% and HISS's by 11%) and by up to 1.3 in ZnO, though changes over 0.2 eV within a host all had the right sign. Ten widths in GaN were within 11% on average, but their order was unreliable.", "cross_sections": "Missed badly. 30 of 44 got a value. The 16 that release under three times their relaxation energy were off by a median factor of 10, and by up to 10⁵. The other 14 were off by a median factor of about 6,000, and by up to 10¹⁰ or more, nearly all too low, as were all 7 at attractive centres.", "barriers": "Missed. The cross-sections' own had a value for only 11, which missed by 0.02 eV on average, or as much as their size. Of the 16 classical barriers on the curves, 8 were under 0.1 eV, and the rest were 0.12 to 2.3 eV. So a high barrier or a small cross-section here doesn't show that the real capture is slow."}, "known_error": "A random sample, of 69 levels of 25 defects, was repeated in HSE06 in a cell about twice as large, at one k-point. In gaps over 2 eV the levels moved by 0.3% of the gap on average, the relaxation energies by 1.5% of their mean and the barriers by 5% of theirs. In narrower gaps those were 1.3%, 7% and 27%, the last mostly in a few cases. Cross-sections typically moved under twofold, but at worst by over 10⁵ (in Ge). By the later, fuller set of those repeats, about one in nine distances between the minima, and one in seven Huang–Rhys factors, moved by 10% or more. Searching 26 crossings in all coordinates changed their barriers by about 20% of their mean, and lowered 5 by over 0.1 eV. In a small cell, VASP's HSE06 repeated 172 sums of the two relaxation energies to 0.3% of their mean in the wider gaps, and to 0.5% in the narrower. In one more it ended in another electronic state, and was 55% higher. A barrier that rests on an extended curve is rough. Searching 61 defects again, with three times the random moves, found a lower state at 7 of their 183 stable charges (4%).", "definitions": "Q is the mass-weighted distance along the straight line from the higher charge's minimum (x = 0) to the lower's (x = 1). A charge's relaxation energy is its energy at the other's structure above its own minimum. Its phonon energy is from the cell's curvature along Q about that minimum, and its Huang–Rhys factor counts the phonons in its relaxation. A barrier on the curves is the least classical energy at which the two states meet, with the carrier at its band's edge. Tunnelling or a crossing off the line can make a real activation energy far lower, and a repulsive centre's field adds to it. Marcus's is (released − λ)²/4λ, for the mean relaxation energy λ, where the two are within twofold. A capture is inverted if it releases more than the final charge's relaxation energy. Light's energies are vertical ones, between the level and that band's edge. They're given where they lie in the gap and both charges keep the carrier on the defect, and don't show that it glows. A width is at half height, for a Gaussian. It takes one vibration along the line for all those in the cell, and so is narrower than they would give wherever soft and stiff ones both take part. A cross-section is for direct capture by many phonons alone, into one final structure, and is the coefficient over √(3kT/m), with the density-of-states mass. It leaves out capture through excited or hydrogen-like states, other vibrations, Auger capture and light, so a real one can be far larger. The carrier is taken to be in its band, though many oxides trap holes by themselves. A host's atom between the sites, with an empty site beside it, has sometimes just swung aside by about 1 Å, with its bonds whole. A small v is a vacancy.", "notes_with_values_in_HSE06_unless_they_name_another_method": ["In this host HSE06 traps a hole with no defect, about 0.51 eV from its band's edge. So a defect binds one only by as much as its level is deeper than that.", "Some of these results are doubtful; see the notes after them."], "band_gap_eV": {"HSE06": 3.68, "DD-r²SCAN": 3.97, "HISS": 4.47, "r²SCAN": 2.52}, "level_above_valence_band_eV": {"HSE06": 2.34, "DD-r²SCAN": 2.46, "HISS": 2.9, "r²SCAN": 1.5}, "distance_between_the_minima_u½Å": {"HSE06": 2.07, "DD-r²SCAN": 2.04, "HISS": 2.04, "r²SCAN": 2.0}, "longest_move_of_an_atom_Å": {"HSE06": 0.17, "DD-r²SCAN": 0.17, "HISS": 0.17, "r²SCAN": 0.16}, "part_of_each_relaxation_energy_from_ions_beyond_the_cell_eV": 0.24, "states": [{"charge": -1, "net_spin_μB": 1, "structure_in_HSE06": "One O lies between the sites, with 1 O at 1.30 Å and 1 Ti at 2.04 Å. A 6-fold site of Ti is empty, 1.32 Å from the O. A 3-fold site of O is empty, 1.25 Å from the O. The two empty sites are 1.93 Å apart.", "relaxation_energy_eV": {"HSE06": 1.55, "DD-r²SCAN": 1.54, "HISS": 1.72, "r²SCAN": 1.24}, "phonon_energy_meV": {"HSE06": 49, "DD-r²SCAN": 50, "HISS": 53, "r²SCAN": 46}, "Huang_Rhys_factor": {"HSE06": 29.0, "DD-r²SCAN": 28.0, "HISS": 30.0, "r²SCAN": 24.0}}, {"charge": -2, "net_spin_μB": 0, "structure_in_HSE06": "One O lies between the sites, with 1 O at 1.42 Å and 1 Ti at 1.82 Å. A 6-fold site of Ti is empty, 1.41 Å from the O. A 3-fold site of O is empty, 1.19 Å from the O. The two empty sites are 1.93 Å apart.", "relaxation_energy_eV": {"HSE06": 1.52, "DD-r²SCAN": 1.51, "HISS": 1.66, "r²SCAN": 1.27}, "phonon_energy_meV": {"HSE06": 55, "DD-r²SCAN": 55, "HISS": 58, "r²SCAN": 52}, "Huang_Rhys_factor": {"HSE06": 26.0, "DD-r²SCAN": 25.0, "HISS": 27.0, "r²SCAN": 22.0}}], "electron_capture": {"reaction": "v_Ti(-1) + e⁻ → v_Ti(-2)", "centre": "repulsive", "energy_released_eV": {"HSE06": 1.34, "DD-r²SCAN": 1.51, "HISS": 1.56, "r²SCAN": 1.02}, "barrier_on_the_curves_eV": {"HSE06": 0.01, "DD-r²SCAN": 0.0, "HISS": 0.0, "r²SCAN": 0.01}, "Marcus's_barrier_eV": {"HSE06": 0.01, "DD-r²SCAN": 0.0, "HISS": 0.0, "r²SCAN": 0.01}, "absorbed_light_that_frees_the_carrier_eV": {"HSE06": 2.89, "DD-r²SCAN": 3.05, "HISS": 3.28, "r²SCAN": 2.26}, "direct_multiphonon_cross_section_at_300_K_cm²": {"HSE06": 1.9e-16, "DD-r²SCAN": 2.4e-16, "HISS": 2e-16, "r²SCAN": 1.5e-16}, "its_range_among_the_hybrids_in_decades": 0.1, "in_HSE06": {"coupling_eV_per_u½Å": 0.011, "coupling_taken_at": "v_Ti(-2)", "Sommerfeld_factor_at_300_K": 0.28, "coefficient_at_300_K_cm³_per_s": 2.4e-09, "cross_section_cm²": {"150 K": 1.8e-16, "450 K": 1.8e-16}, "its_activation_energy_near_300_K_eV": 0.0}}, "hole_capture": {"reaction": "v_Ti(-2) + h⁺ → v_Ti(-1)", "centre": "attractive", "energy_released_eV": {"HSE06": 2.34, "DD-r²SCAN": 2.46, "HISS": 2.9, "r²SCAN": 1.5}, "barrier_rests_on_an_extended_curve_in": "HSE06, DD-r²SCAN, HISS and r²SCAN", "barrier_on_the_curves_eV": {"r²SCAN": 0.02}, "Marcus's_barrier_eV": {"HSE06": 0.11, "DD-r²SCAN": 0.14, "HISS": 0.22, "r²SCAN": 0.01}, "emitted_light_eV": {"HSE06": 0.79, "DD-r²SCAN": 0.92, "HISS": 1.18, "r²SCAN": 0.26}, "its_width_at_0_K_eV": {"DD-r²SCAN": 0.69, "HISS": 0.76}, "doubts_on_the_cross_section": "An attractive centre often captures much faster through its hydrogen-like states.", "direct_multiphonon_cross_section_at_300_K_cm²": {"HSE06": 5.9e-16, "DD-r²SCAN": 2.3e-16, "HISS": 6e-17, "r²SCAN": 5.1e-15}, "its_range_among_the_hybrids_in_decades": 1.0, "in_HSE06": {"coupling_eV_per_u½Å": 0.0092, "coupling_taken_at": "v_Ti(-1)", "Sommerfeld_factor_at_300_K": 8.1, "coefficient_at_300_K_cm³_per_s": 5.6e-09, "cross_section_cm²": {"150 K": 8.5e-16, "450 K": 5.7e-16}, "its_activation_energy_near_300_K_eV": -0.01}}, "agreement_between_methods": {"the_level_lies": {"in the gap's upper half": "HSE06, DD-r²SCAN, HISS and r²SCAN"}, "the_lower_barrier_on_the_curves_is": {"the electron's": "HSE06, DD-r²SCAN and HISS", "neither, within 0.05 eV or both too high": "r²SCAN"}, "the_electron's_capture_is": {"not inverted": "HSE06, DD-r²SCAN, HISS and r²SCAN"}, "the_hole's_capture_is": {"inverted": "HSE06, DD-r²SCAN, HISS and r²SCAN"}, "range_of_λ_among_the_hybrids_as_percent_of_its_mean": 10}, "atoms_in_HSE06": {"orbital_that_takes_the_carrier": "By Löwdin's projections at x = 0.5 and one k-point, which can make like atoms differ, it has 47% on O1 (mostly p) and 37% on O2 (mostly p), and 1% on the half of the atoms that is furthest from the defect.", "bonds_and_near_distances_that_change_most_Å_from_-1_to_-2": ["Ti3–O2 2.236 → 1.998", "O1–Ti1 2.038 → 1.820", "O1–O2 1.297 → 1.420", "O9–Ti3 1.805 → 1.917", "O8–Ti1 1.845 → 1.946", "O2–O6 4.455 → 4.537", "O1–O4 2.623 → 2.695", "O3–O1 2.625 → 2.695", "O2–Ti1 2.009 → 1.951"], "columns": "atom | place at x = 0, in Å from the defect's middle | move to x = 1, in Å | moments at x = 0 and 1, in μB | Bader charges likewise", "nearest_atoms": ["O1 | 0.00 0.09 0.56 | 0.00 -0.10 0.03 | 0.54 0.00 | -0.23 -0.49", "O2 | 0.00 0.77 1.67 | 0.00 0.07 0.07 | 0.41 0.00 | -0.42 -0.67", "Ti1 | 0.01 -1.18 2.15 | -0.01 0.09 -0.10 | 0.00 0.00 | 2.38 2.37", "O3 | -1.99 0.88 -0.96 | -0.01 0.04 -0.01 | 0.01 0.00 | -1.06 -1.05", "O4 | 1.99 0.86 -0.96 | 0.01 0.03 -0.01 | 0.01 0.00 | -1.06 -1.05", "O5 | -0.01 2.92 0.03 | 0.00 -0.04 -0.03 | 0.00 0.00 | -1.05 -1.04", "Ti2 | -0.01 -3.18 -0.58 | 0.00 0.01 0.01 | 0.00 0.00 | 2.38 2.38", "O6 | 0.00 0.88 -2.78 | 0.00 0.00 -0.01 | 0.00 0.00 | -1.10 -1.10", "O7 | 0.00 -2.85 1.31 | 0.00 0.01 -0.02 | 0.00 0.00 | -1.25 -1.26", "Ti3 | 0.00 3.00 1.83 | 0.00 -0.17 -0.04 | 0.00 0.00 | 2.39 2.42", "O8 | 0.01 -1.07 3.99 | 0.00 0.10 0.01 | 0.00 0.00 | -1.21 -1.24", "O9 | 0.00 4.78 1.57 | 0.00 -0.05 -0.03 | 0.00 0.00 | -1.20 -1.22"]}, "curves_in_HSE06": {"columns": "x | Q in u½Å | the cell's energy in eV above its own minimum, of v_Ti(-1) | of v_Ti(-2). Brackets mark a point that the curve leaves out, as one charge's electrons are changing their state there or before it, and a dash one that wasn't obtained.", "points": ["-1.47 | -3.04 | 2.601 | –", "-1.08 | -2.23 | 1.400 | (4.112)", "-0.70 | -1.45 | 0.597 | (3.090)", "-0.33 | -0.69 | 0.136 | 2.111", "0.00 | 0.00 | 0.000 | 1.274", "0.25 | 0.52 | 0.078 | 0.749", "0.50 | 1.03 | 0.318 | 0.348", "0.75 | 1.55 | 0.727 | 0.091", "1.00 | 2.07 | 1.306 | 0.000", "1.31 | 2.72 | (2.222) | 0.160", "1.60 | 3.31 | (2.792) | 0.623", "1.88 | 3.89 | – | 1.425", "2.16 | 4.46 | – | 2.626"]}, "host_crystal": {"primitive_cell_Å": ["-3.7775 0.0000 0.0000", "0.0000 -3.7775 0.0000", "1.8888 1.8888 4.7904"], "supercell_matrix": [[2, -1, 2], [1, -2, -2], [4, 1, 1]], "nearest_image_Å": 12.8, "means_over_directions_in_r²SCAN": {"optical_permittivity": 6.02, "static_permittivity": 47.8, "mean_longitudinal_optical_phonon_meV": 100}, "masses_of_one_band_and_valley_in_HSE06": {"electron": {"density_of_states": 0.86, "harmonic_mean": 0.61}, "hole": {"density_of_states": 1.5, "harmonic_mean": 1.4}}}, "notes_on_the_results": {"notes_with_values_in_HSE06_unless_they_name_another_method": ["v_Ti(-1) is never the lowest charge (a negative U), by at least 0.21 eV: 0 and -4 are equal at 1.88 eV from the valence band's edge.", "This v_Ti(-2) lies 0.30 eV above the lowest that was found at that charge, and so is metastable. The level between the two charges' lowest states is at 2.03 eV from the valence band's edge.", "v_Ti(-2) is never the lowest charge (a negative U), by at least 0.37 eV: 0 and -4 are equal at 1.88 eV from the valence band's edge."]}, "run_times": ["HSE06 relaxation and search for lower electronic states in our DFT code, 4 runs (161 atoms): 26 to 36 s each on one H100.", "HSE06 in our DFT code: both charges' relaxations, the points of both curves, and the searches for lower electronic states (161 atoms): 207 s on one H100.", "HSE06 relaxation of the perfect supercell, and band edges in the primitive cell, in our DFT code (162 atoms): 15 s on one H100.", "HSE06 electron–phonon couplings with the band edges in our DFT code (161 atoms): 175 s on one H100.", "DD-r²SCAN in our DFT code: both charges' relaxations, the points of both curves, and the searches for lower electronic states (161 atoms): 227 s on one H100.", "DD-r²SCAN relaxation of the perfect supercell, and band edges in the primitive cell, in our DFT code (162 atoms): 18 s on one H100.", "HISS in our DFT code: both charges' relaxations, the points of both curves, and the searches for lower electronic states (161 atoms): 240 s on one H100.", "HISS relaxation of the perfect supercell, and band edges in the primitive cell, in our DFT code (162 atoms): 43 s on one H100.", "r²SCAN in our DFT code: both charges' relaxations, the points of both curves, and the searches for lower electronic states (161 atoms): 982 s on 32 vCPUs (Intel Xeon).", "r²SCAN relaxation of the perfect supercell, and band edges in the primitive cell, in our DFT code (162 atoms): 27 s on 32 vCPUs (AMD EPYC 9755)."]}